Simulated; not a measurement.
{"film": "amorphous InGaZnO₄ (cooled at 3 K/ps)", "defect": "an oxygen vacancy", "method": "Plane-wave PAW DFT in VASP 6.6.1, with the potentials In_d, Ga_d_GW, Zn, O and H, at 450 eV, in a periodic amorphous cell of about 72 metal atoms, made self-consistent at the one k-point (¼, ¼, ¼). Each run begins with a rough one in PBEsol, which in a charged cell gives a BRMIX warning, as it starts from neutral atoms. Every run is a single point at a structure that r²SCAN relaxed in our DFT code, in a cell that a learned potential had quenched. A defect's structure is a minimum from a search about one site. It needn't be the lowest there, nor its charge the stable one. The cell has one defect for about 100 O, and a uniform background cancels any charge. Its O are matched to the perfect film's by the least movement, which also names any vacant site, and a distance from the defect is from the nearest of that site and its H. r²SCAN and LAK are meta-GGAs, and HSE06 is a screened hybrid. A hyperfine coupling, as ESR or ENDOR sees it, is between the cell's one unpaired electron and a nucleus, with the atoms at rest, scalar relativity and no spin–orbit coupling. It has an isotropic (Fermi contact) part and a dipolar one, and its principal values include both. The core's polarisation is included for O, and left out for the metals. The nuclear g-factors are 5.586 for ¹H, −0.758 for ¹⁷O, 1.231 for ¹¹⁵In, 1.344 for ⁶⁹Ga and 0.350 for ⁶⁷Zn, from PySCF's table. An atom's spin is that within its own sphere, so the atoms' spins add up to less than one, and H's small sphere holds only about 37% of a neutral H atom's. The spread is the share of the atoms over which the spin lies, by the participation ratio of their spins' sizes. The pattern's standard deviation is that in field of all the ESR lines together, resolved splittings included, from the couplings of all the cell's In, Ga and H, taken as those isotopes, over all directions, at a g of 2 and in a much greater field. It isn't one line's width, and where one nucleus gives most of it, ESR may see separate lines. In, Ga and Zn count as bonded to O within 2.65, 2.35 and 2.5 Å, and to H within 2.45, 2.2 and 2.25, and H to O within 1.3.", "film's_making": "The film is modelled by 8 cubic, periodic and stoichiometric cells of 168 atoms, with no surface and no hydrogen of their own. A learned potential cooled each from a melt, at 3 K/ps from 1,900 to 700 K, at no pressure. r²SCAN relaxed the cells to zero pressure, though a cube keeps a shear stress of about 1 GPa, and aged them: it put a vacancy (neutral, and +2) or a proton at each O, or a hydride beside each metal atom, relaxed, undid that and relaxed again, and kept any form that was over 0.04 eV lower with no O–O or metal–metal bond. A wider search can still find lower ones. A sputtered or ALD film isn't made so, and its structure may differ.", "known_errors": "Such a form is almost never the stable one, and many sites have none. Of about 2,100, 99% lay over the mean of the two neighbouring charges in HSE06, and a neutral H atom by 1.7 to 3.2 eV. In eight small radicals in r²SCAN, each element's largest principal values were on average within 3% of those of PySCF with all electrons. In another, whose spin lies in a p orbital of O, r²SCAN's isotropic part there was 50% too large, and HSE06's 4%. At a Zn with spin in its d shell, the core's term that is left out can exceed the isotropic coupling. In six defects' cells in r²SCAN, four k-points moved the largest isotropic coupling by at most 3%, though in three the gap closed, so a larger cell, which wasn't tried, might not hold the electron so. LAK's and HSE06's values are at r²SCAN's structure, and would differ at their own. No second code has repeated a film.", "lab_check": "Against the largest principal values at ten nuclei, of interstitial Zn in ZnSe, H in CaF₂, muonium in MgO and the radicals ZnH, GaO and InO, HSE06's median miss was 5%, with eight within 30%, which passes our bars of 15% and three quarters. r²SCAN's was 5%, and LAK's 6%. But the only Ga and In among them, in GaO and InO, were 46 and 68% too small in HSE06, 30 and 44% in r²SCAN, and 10 and 12% in LAK. We found no measured coupling of a vacancy, or in a film.", "series": "Hyperfine couplings: oxygen vacancies in amorphous InGaZnO₄ (cooled at 3 K/ps)", "cell": {"name": "cell 4, site 151", "atoms_with_no_defect": "In24 Ga24 Zn24 O96", "side_Å": 12.76, "film's_density_g/cm³": 5.88}, "charge": "+1", "metals_about_the_vacant_site_in_the_perfect_film": "Ga2Zn", "atoms_within_4_Å_of_the_defect_or_described_below,_by_their_numbers_in_this_cell,_xyz_in_Å": "the vacant site: 0.00 0.00 0.00; Ga 45: 1.17 0.00 -1.36; Zn 60: 0.28 -0.98 1.72; O 111: 0.58 1.11 1.80; Ga 41: -0.68 2.26 1.20; O 139: -2.10 0.01 -1.75; O 90: 0.56 1.38 -2.54; O 118: 2.28 -0.95 1.71; Ga 27: -2.37 -1.64 -0.99; O 103: 1.31 -1.56 -2.27; O 117: -2.73 -1.40 0.83; O 80: -2.45 1.85 1.01; O 76: -1.17 -0.32 3.02; O 154: 3.04 0.53 -1.06; O 159: -1.06 -2.98 -1.01; O 163: 0.00 3.42 0.00; Zn 63: 3.36 0.51 0.97; Zn 64: -2.93 0.15 2.06; Zn 57: -1.06 0.38 -3.41; Ga 28: 0.20 3.21 -1.85; Ga 26: 0.13 0.93 3.60; O 129: -0.17 -2.79 2.47; In 8: -3.12 1.80 -1.16; O 141: -1.61 2.91 -2.17; Zn 58: 2.65 -2.77 1.12; Zn 68: 2.11 -1.35 -4.04", "electrons": "one more than O²⁻, OH⁻, H⁻ and H₂ need", "spin's_spread": {"r²SCAN": 0.03, "LAK": 0.031, "HSE06": 0.026}, "atom_with_the_most_spin_in_its_sphere": {"r²SCAN": "Ga 45", "LAK": "Ga 45", "HSE06": "Ga 45"}, "nuclei,_which_are_any_H_and_the_atoms_with_the_most_spin_or_contact_density": [{"nucleus": "⁶⁹Ga of atom 45", "neighbours": "O at 1.81, 1.91 and 1.96 Å; nearest metal Zn at 3.05 Å", "from_the_defect_Å": 1.8, "in_the_perfect_film": "O at 1.80, 1.84, 1.87 and 1.93 Å; nearest metal Zn at 3.01 Å", "moved_from_there_Å": 0.08, "spin_in_s,_p_and_d": {"r²SCAN": "0.135 0.115 0.002", "LAK": "0.140 0.113 0.001", "HSE06": "0.141 0.118 0.005"}, "isotropic_coupling_MHz": {"r²SCAN": 2638, "LAK": 2774, "HSE06": 2723}, "principal_values_MHz": {"r²SCAN": [2565, 2566, 2781], "LAK": [2697, 2697, 2927], "HSE06": [2648, 2649, 2873]}}, {"nucleus": "¹⁷O of atom 103", "neighbours_(and_how_many_O_each_metal_has)": "Ga at 1.81 Å (3 O), Zn at 1.96 Å (4 O), In at 2.19 Å (6 O)", "from_the_defect_Å": 3.05, "in_the_perfect_film": "Ga at 1.80 Å (4 O), Zn at 1.96 Å (4 O), In at 2.19 Å (6 O)", "moved_from_there_Å": 0.03, "spin_in_s,_p_and_d": {"r²SCAN": "0.006 0.067 0.000", "LAK": "0.007 0.072 0.000", "HSE06": "0.007 0.064 0.000"}, "isotropic_coupling_MHz": {"r²SCAN": -55.5, "LAK": -58.2, "HSE06": -55.7}, "principal_values_MHz": {"r²SCAN": [-41.9, -42.2, -82.4], "LAK": [-44.7, -45.0, -85.0], "HSE06": [-42.1, -42.7, -82.4]}}, {"nucleus": "¹⁷O of atom 90", "neighbours_(and_how_many_O_each_metal_has)": "Ga at 1.91 Å (3 O), Ga at 1.99 Å (5 O), Zn at 2.04 Å (4 O), Zn at 2.09 Å (4 O)", "from_the_defect_Å": 2.94, "in_the_perfect_film": "Ga at 1.87 Å (4 O), Zn at 2.02 Å (4 O), Zn at 2.06 Å (4 O), Ga at 2.07 Å (5 O)", "moved_from_there_Å": 0.05, "spin_in_s,_p_and_d": {"r²SCAN": "0.005 0.040 0.000", "LAK": "0.005 0.044 0.000", "HSE06": "0.006 0.039 0.000"}, "isotropic_coupling_MHz": {"r²SCAN": -47.5, "LAK": -48.7, "HSE06": -49.4}, "principal_values_MHz": {"r²SCAN": [-39.1, -39.3, -64.2], "LAK": [-40.0, -40.4, -65.6], "HSE06": [-40.9, -41.2, -65.9]}}, {"nucleus": "⁶⁷Zn of atom 60", "neighbours": "O at 2.01, 2.01, 2.05 and 2.12 Å; nearest metal Ga at 2.68 Å", "from_the_defect_Å": 2.0, "in_the_perfect_film": "O at 1.97, 1.97, 2.02 and 2.02 Å; nearest metal Ga at 2.92 Å", "moved_from_there_Å": 0.15, "spin_in_s,_p_and_d": {"r²SCAN": "0.009 0.012 0.005", "LAK": "0.007 0.011 0.007", "HSE06": "0.009 0.012 0.005"}, "isotropic_coupling_MHz": {"r²SCAN": 40.1, "LAK": 31.5, "HSE06": 40.1}, "principal_values_MHz": {"r²SCAN": [36.9, 37.6, 45.7], "LAK": [27.9, 28.7, 37.9], "HSE06": [36.9, 37.5, 45.8]}}, {"nucleus": "⁶⁷Zn of atom 68", "neighbours": "O at 1.95, 1.95, 1.96 and 2.00 Å; nearest metal In at 3.00 Å", "from_the_defect_Å": 4.76, "in_the_perfect_film": "O at 1.95, 1.95, 1.96 and 2.00 Å; nearest metal In at 3.00 Å", "moved_from_there_Å": 0.01, "spin_in_s,_p_and_d": {"r²SCAN": "0.003 0.002 0.004", "LAK": "0.003 0.003 0.004", "HSE06": "0.003 0.002 0.002"}, "isotropic_coupling_MHz": {"r²SCAN": 12.5, "LAK": 11.8, "HSE06": 11.2}, "principal_values_MHz": {"r²SCAN": [11.4, 11.9, 14.4], "LAK": [10.7, 11.1, 13.8], "HSE06": [10.3, 10.5, 12.7]}}, {"nucleus": "⁶⁹Ga of atom 26", "neighbours": "O at 1.81, 1.83, 1.86 and 1.89 Å; nearest metal Zn at 2.68 Å", "from_the_defect_Å": 3.72, "in_the_perfect_film": "O at 1.80, 1.81, 1.83 and 1.89 Å; nearest metal Zn at 2.92 Å", "moved_from_there_Å": 0.11, "spin_in_s,_p_and_d": {"r²SCAN": "0.003 0.002 0.001", "LAK": "0.003 0.003 0.001", "HSE06": "0.003 0.002 0.001"}, "isotropic_coupling_MHz": {"r²SCAN": 65.8, "LAK": 62.9, "HSE06": 57.0}, "principal_values_MHz": {"r²SCAN": [63.6, 64.3, 69.4], "LAK": [60.5, 61.1, 67.2], "HSE06": [55.1, 55.7, 60.3]}}], "ESR_pattern's_standard_deviation_mT": {"whole": {"r²SCAN": 105.6, "LAK": 111.0, "HSE06": 109.0}, "without_the_nucleus_that_adds_most": {"r²SCAN": 6.8, "LAK": 5.0, "HSE06": 5.5}}, "run_times": ["r²SCAN single point with spin, and hyperfine couplings, in VASP (167 atoms): 2,549 s on 16 vCPUs (AMD EPYC).", "LAK single point with spin, and hyperfine couplings, in VASP (167 atoms): 1,532 s on 16 vCPUs (Intel Xeon).", "HSE06 single point with spin, and hyperfine couplings, in VASP (167 atoms): 3,760 s on 32 vCPUs (AMD EPYC)."]}